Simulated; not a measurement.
{"formula": "Na4NpO4(OH)3·2H2O", "space_group": "P-1", "property": "relaxed structure and formation energy", "method": {"name": "r²SCAN", "program": "dft", "known_error": "On compounds of Pa to Cm in our tests, with or without rVV10, it missed over 50 measured formation enthalpies by 0.07 to 0.08 eV per atom and 147 volumes by 2.2% on average."}, "notes": ["The values with spin–orbit coupling rest on a further run, with no atom moved. All the others leave it out. With Pa to Cm we haven't tested the coupling's effect on the formation energy against measurement, and it can differ much between functionals and between programs.", "The hull is built from a list of measured and predicted phases of these elements, in the same method. Most of those were relaxed by a learned potential and then loosely by DFT, which in a few left the potential's cell as it was.", "In our tests the cohesive energies of Th to Cm missed by up to 1 eV per atom.", "The formation energy leaves out zero-point energy, which matters with so much hydrogen.", "A label such as Na1 counts that element's sites, in the structure's order.", "The formation energy is relative to bcc Na, α-Np, O₂ molecules and H₂ molecules.", "Our list of phases has no other structure of this formula, so none was compared.", "Neptunium has no stable isotope, so this crystal is radioactive.", "Where empty 5f levels set the gap, that in r²SCAN can be far narrower than a hybrid functional's, and we haven't tested it against measurement.", "With spin–orbit coupling a gap in r²SCAN is usually too narrow, so it needn't be nearer the real one than the gap without."], "structure": {"cell": {"a": 5.928, "b": 8.036, "c": 10.856, "alpha": 104.14, "beta": 101.1, "gamma": 106.84}, "sites": [["Na", "2i", 0.0256, 0.2208, 0.0933], ["Na", "2i", 0.1124, 0.3536, 0.4235], ["Na", "2i", 0.2895, 0.0331, 0.5843], ["Na", "2i", 0.4461, 0.1589, 0.9243], ["Np", "2i", 0.1353, 0.9136, 0.2485], ["O", "2i", 0.0178, 0.1984, 0.5958], ["O", "2i", 0.0779, 0.9469, 0.7473], ["O", "2i", 0.1112, 0.2741, 0.8964], ["O", "2i", 0.25, 0.5791, 0.6367], ["O", "2i", 0.2561, 0.6343, 0.8827], ["O", "2i", 0.2905, 0.0361, 0.0924], ["O", "2i", 0.3181, 0.4511, 0.2787], ["O", "2i", 0.3533, 0.7806, 0.24], ["O", "2i", 0.3794, 0.1035, 0.3929], ["H", "2i", 0.093, 0.331, 0.629], ["H", "2i", 0.2087, 0.5119, 0.8916], ["H", "2i", 0.2528, 0.6142, 0.7858], ["H", "2i", 0.3517, 0.6859, 0.6213], ["H", "2i", 0.3308, 0.5694, 0.266], ["H", "2i", 0.428, 0.1472, 0.1441], ["H", "2i", 0.4904, 0.4546, 0.3095]], "relaxed_in": "r²SCAN", "before_relaxation": {"source": "a measured one from the Crystallography Open Database", "space_group": "P-1", "cell": {"a": 5.963, "b": 8.116, "c": 10.943, "alpha": 105.01, "beta": 101.21, "gamma": 105.94}, "sites": [["Na", "2i", 0.0236, 0.2215, 0.0953], ["Na", "2i", 0.1165, 0.3535, 0.4262], ["Na", "2i", 0.2873, 0.0328, 0.5844], ["Na", "2i", 0.4457, 0.1604, 0.9266], ["Np", "2i", 0.1371, 0.9146, 0.2479], ["O", "2i", 0.0133, 0.1974, 0.599], ["O", "2i", 0.0773, 0.9473, 0.7473], ["O", "2i", 0.1048, 0.2714, 0.8977], ["O", "2i", 0.253, 0.5813, 0.6375], ["O", "2i", 0.258, 0.6323, 0.883], ["O", "2i", 0.2915, 0.0368, 0.0952], ["O", "2i", 0.3145, 0.4542, 0.2823], ["O", "2i", 0.3539, 0.7829, 0.2395], ["O", "2i", 0.3743, 0.1025, 0.3929], ["H", "2i", 0.079, 0.307, 0.627], ["H", "2i", 0.221, 0.527, 0.89], ["H", "2i", 0.256, 0.613, 0.803], ["H", "2i", 0.314, 0.655, 0.608], ["H", "2i", 0.335, 0.559, 0.276], ["H", "2i", 0.407, 0.124, 0.138], ["H", "2i", 0.452, 0.458, 0.32]]}}, "values": {"formation_energy_eV_per_atom": -1.694, "energy_above_hull_meV_per_atom": 1, "cohesive_energy_eV_per_atom": 4.1, "band_gap_eV": 1.72, "gap_is_direct": true, "least_direct_gap_eV": 1.72, "density_g_per_cm3": 3.46, "volume_Å3_per_atom": 10.96, "magnetic_order": "none", "formation_energy_with_spin_orbit_eV_per_atom": -1.709, "band_gap_with_spin_orbit_eV": 1.46, "least_direct_gap_with_spin_orbit_eV": 1.46, "dimensions_of_bonding": 3, "is_polar": false, "nearest_neighbours_Å": {"O–H": 0.97, "Np–O": 1.89, "Na–O": 2.31}, "neighbours": {"Na1, Na3 and Na4": "6 O at 2.31 to 2.51 Å [NaO₆ octahedron, angles 66 to 109°]", "Na2": "6 O (5 at 2.31 to 2.55 and 1 at 2.89 Å)", "Np": "6 O (4 at 1.89 to 1.92 and 2 at 2.31 to 2.36 Å) [NpO₆ octahedron, uneven bonds, angles 87 to 94°]", "O1": "1 H at 0.97 Å, 1 Np at 2.31 Å and 3 Na (1 at 2.34, 1 at 2.37 and 1 at 2.55 Å)", "O2": "1 Np at 1.92 Å and 4 Na at 2.44 to 2.50 Å", "O3 and O8": "1 H at 1.76 to 1.85 Å (bonded to another atom), 1 Np at 1.89 to 1.90 Å and 2 Na at 2.36 to 2.42 Å", "O4": "1 H at 0.97 Å and 2 Na at 2.38 Å (Na–O–Na 88°)", "O5 and O7": "2 H at 0.98 to 1.02 Å (105 to 107° apart) and 2 Na at 2.31 to 2.34 Å (Na–O–Na 93 to 94°)", "O6": "1 H at 0.97 Å, 1 Np at 2.36 Å and 4 Na at 2.45 to 2.51 Å", "O9": "1 Np at 1.89 Å and 3 Na (1 at 2.40, 1 at 2.51 and 1 at 2.89 Å)", "H1, H2 and H5": "1 O at 0.97 to 0.98 Å, facing 1 O at 1.76 to 1.91 Å (O–H···O 161 to 179°)", "H3 and H7": "1 O at 1.00 to 1.02 Å, facing 1 O at 1.57 to 1.66 Å (O–H···O 169 to 179°)", "H4": "1 O at 0.97 Å, facing 1 O at 2.02 Å (O–H···O 168°)", "H6": "1 O at 0.97 Å, facing 1 O at 2.29 Å (O–H···O 140°)"}, "shortest_distances_of_other_pairs_Å": {"Na–Na": 3.29, "Na–Np": 3.39}, "lowest_mixture_of_other_formulas": [{"formula": "NaOH·4H2O", "space_group": "C2", "share_of_atoms": 0.556, "formation_energy_eV_per_atom": -1.146, "structure_is_from": "the Materials Project"}, {"formula": "Na5NpO6", "space_group": "C2/m", "share_of_atoms": 0.233, "formation_energy_eV_per_atom": -2.271, "structure_is_from": "the Materials Project"}, {"formula": "Na2NpO4", "space_group": "Pbam", "share_of_atoms": 0.198, "formation_energy_eV_per_atom": -2.678, "structure_is_by_analogy": true}, {"formula": "O2", "space_group": "C2/m", "share_of_atoms": 0.014, "formation_energy_eV_per_atom": -0.028, "structure_is_from": "the Materials Project"}], "energy_above_that_mixture_meV_per_atom": 1}, "measured": ["Measured at an unlisted temperature: a = 5.963 Å, b = 8.116 Å, c = 10.943 Å, α = 105.01°, β = 101.21° and γ = 105.94° (Grigoriev and Krot, Acta Crystallographica C, 2009; COD 2017426). The relaxed volume is 2.4% smaller. In the measured cell, the relaxed fractional coordinates put every atom but H within 0.06 Å of its measured place, and every H within 0.28 Å. A measured place of H is often rough, above all where it was found with X-rays, which hardly see H and put it too near the atom that it is bonded to.", "Measured: volume 11.22 Å³/atom (293 K, diffraction)."], "notes_on_the_results": {"notes": ["DFT reaches this structure both by itself and after a learned potential has taken the relaxation's first steps. No distortion of lower symmetry was looked for, except any that an order of spins or orbitals brings, so the crystal may be unstable against one.", "Through its 6 O, each Na shares edges with 4 to 5 Na and 1 to 3 Np, and corners with 2 Na (Na–O–Na 146 to 176°) and 0 to 1 Np. Through its 6 O, Np shares edges with 8 Na, and corners with 2 Na.", "The relaxed crystal is itself among the listed phases, one from the Materials Project, and the Materials Project or the COD lists a sample in its space group.", "No moments survive from a start with parallel spins.", "The band gap is direct, at the zone-boundary point k = (0, 0, 0.5). The conduction bands are as low at the zone-boundary point k = (−0.5, 0.5, 0.5), to within 0.01 eV. Here k is in the reciprocal axes of the conventional cell."]}, "run_times": {"relaxation_and_ground_state": ["The learned potential PET-OMat, first guess at the structure, which DFT may not use (42 atoms): 19 s on 4 vCPUs (AMD EPYC).", "r²SCAN single point, 6 runs (42 atoms): from 15 s (18 k-points) to 2.1 min (24 k-points, spin-polarised) on 16 vCPUs (AMD EPYC), summing to 6.5 min.", "r²SCAN relaxation, 2 runs (42 atoms): 73 s (18 k-points, 10 steps) and 1.9 min (24 k-points, 11 steps) on 16 vCPUs (AMD EPYC).", "r²SCAN single point with band energies, 2 runs (42 atoms, 24 k-points): 32 s (bands at 71 k-points) and 34 s (bands at 117 k-points) on 16 vCPUs (AMD EPYC).", "r²SCAN+SOC single point with band energies, 2 runs (42 atoms, 18 k-points): 2.4 min (bands at 12 k-points) and 33 min (with a search for the band edges over many further k-points) on 16 vCPUs (AMD EPYC).", "Together these used 12 vCPU-hours."]}}